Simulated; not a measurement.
{"material": "amorphous SiO₂/largely crystalline HfO₂ with an oxide layer of 75% Sm and 25% Al", "family": "dipole layers between amorphous silica and largely crystalline hafnia", "design": {"dopant": "Sm", "codopant": "Al", "share": 25}, "added_cations_1e14_per_cm2": {"Al": 1.81, "Sm": 5.44}, "method": "Learned potentials made this structure. NEP89 quenched the two films, and PET-MAD relaxed them, and then, with every mass set to 25 u, melted the middle of the stack at 5000 K, held it at 3200 K for 4.5 ps, cooled it to 1400 K in 9 ps and then to 100 K, and relaxed it. r²SCAN in our DFT code at 500 eV (PAW, Γ point, dipole correction) then relaxed it for up to 12 steps, towards 0.12 eV/Å. Atoms tagged 0 stayed where the potentials put them, and those tagged 2 moved as one body. The undoped stacks' and crystalline oxides' values were calculated beforehand in our DFT code, with the same PAW files. A threshold shift is the vacuum step of a blank, which is the same stack with a layer of HfO₂, less this stack's. The learned potential is poor for open 4f shells, so it melted Y in place of Sm, and only the DFT relaxation tells the two apart. There Sm is trivalent, with its 4f electrons held in the core, so their levels are left out of the gap.", "check_against_measurements": "This method missed its check: for six elements, differences between mean shifts were 0.32 V off, where 0.25 was allowed and predicting no change gives 0.44. That supports a large change's direction, and not its size. The other quantities are unchecked. Measured with Al alone, in other stacks: +40 mV for each 10¹⁴/cm² (Suarez-Segovia et al., IEEE Electron Device Letters), and +0.12 V for 0.56 nm of its oxide (Zheng et al., IEEE Transactions on Electron Devices, 2022). No measured shift was compared for Sm.", "limits": "There is no silicon channel, gate metal or fixed charge, and the layer was put at the interface by hand. The potentials have no explicit long-range electrostatics. PET-MAD's energies favour large dipoles more than r²SCAN's do, so it probably exaggerates differences between layers. The slab's free faces can set its gap. The melt's height is fixed by an assumed volume for each oxide, which the added thickness mostly repeats.", "note": "This is one small glass. Its step scatters from glass to glass by 0.6 to 1.2 V, depending on the layer, so only the mean of many is a prediction. A state's shares are as our DFT code divides it among the atoms, and another division would give other shares.", "caution": "Some of these results are doubtful; see the notes after them.", "zero_of_the_shifts": "The blank only adds HfO₂ to HfO₂, which should shift nothing, yet its vacuum step lies 0.26 ± 0.05 V from that of the stack with no layer, for an unknown cause. So the zero of these shifts is unsure by about that much, and those from the blank were mostly more negative than the measured ones.", "threshold_shift_of_all_cells_V": {"mean": -0.41, "standard_error": 0.08, "cells": 128, "mean_from_the_stack_with_no_layer": -0.145}, "r2SCAN": {"vacuum_step_hafnia_less_silica_eV": -1.379, "slab_gap_eV": 4.274, "highest_filled_state_shares": {"O": 0.95, "Si": 0.0, "Hf": 0.05, "Sm": 0.0, "Al": 0.0}, "lowest_empty_state_shares": {"O": 0.41, "Si": 0.0, "Hf": 0.56, "Sm": 0.02, "Al": 0.0}, "threshold_shift_V": 0.102, "largest_force_left_eV_per_angstrom": 0.08, "dopants": {"Al": {"effective_coordination_number": 4.38, "oxygen_bond_angstrom": 1.812, "share_of_its_oxygens_on_Si": 0.5, "share_of_its_oxygens_on_Hf": 0.5}, "Sm": {"effective_coordination_number": 5.05, "oxygen_bond_angstrom": 2.302, "share_of_its_oxygens_on_Si": 0.44, "share_of_its_oxygens_on_Hf": 0.56}}, "Si_O_Si_bridges": 40, "oxygens_on_one_Si": 16, "O_O_bonds": 0}, "structure_from_the_learned_potentials": {"cell_angstrom": [10.5, 10.5, 29.0], "elements": "O O O O O O Si O Si Si Si O O O O O Si Si Si O O O O O O Si Si Si O O O Si O O O O Si O O O O Si O O O O Si Si O O Si Si O O Si O O O O O Si Si Si Si O O O Si O O O Si O O Hf O O Hf Hf Hf O O O Hf O O O O Hf O O O Hf O O Hf O O O O Hf O Hf O O Hf O O O O O O Hf Hf Hf O Hf Hf O O O Hf Hf O Hf O O O Hf O Hf O O O O O O O O Hf Hf O O Hf O Sm O O O O O O Al Sm Sm O O O O Sm Sm O Sm Al", "tags": "01000110010010111010110110011101111010000110111101110000110000011010101022221112112112212212212122211122122221112211111112221112121121212122221111111111111111111111", "positions_angstrom": [[2.609, 7.785, 8.213], [6.707, 5.451, 11.708], [5.663, 5.964, 8.43], [4.306, 8.141, 6.265], [8.296, 1.01, 6.101], [9.308, 5.041, 11.378], [9.68, 0.838, 12.246], [8.242, 5.737, 7.425], [5.286, 4.387, 8.364], [9.076, 3.422, 11.086], [10.488, 8.053, 6.379], [6.395, 3.799, 7.354], [3.178, 1.746, 12.592], [2.153, 3.563, 5.645], [5.334, 3.917, 9.866], [1.367, 9.747, 9.245], [0.355, 1.319, 14.888], [8.825, 5.439, 5.938], [1.277, 8.14, 9.06], [3.838, 4.085, 7.702], [4.688, 1.237, 10.216], [3.218, 3.98, 16.49], [0.274, 1.742, 5.934], [1.598, 2.34, 14.927], [4.912, 1.998, 17.826], [6.728, 1.001, 6.432], [0.624, 3.317, 6.179], [1.589, 3.734, 16.835], [7.845, 6.758, 9.712], [9.709, 3.116, 9.674], [6.477, 1.127, 8.059], [5.666, 0.282, 9.26], [8.218, 0.171, 12.532], [6.589, 10.052, 10.452], [6.305, 8.955, 13.154], [6.797, 8.0, 7.449], [0.799, 3.339, 9.29], [1.538, 8.068, 5.861], [9.853, 0.628, 8.129], [2.889, 5.972, 6.189], [6.051, 10.086, 6.008], [3.301, 6.055, 14.317], [1.397, 1.821, 9.377], [4.785, 4.361, 5.285], [5.616, 0.733, 12.594], [1.48, 4.344, 10.322], [4.563, 1.726, 11.793], [0.42, 0.526, 9.369], [9.567, 6.902, 5.641], [9.678, 2.484, 12.257], [6.739, 10.096, 12.102], [8.133, 6.235, 11.205], [9.976, 4.324, 5.609], [4.895, 9.647, 8.329], [7.15, 6.618, 8.242], [6.222, 2.207, 5.448], [2.32, 7.004, 13.444], [2.803, 4.56, 13.763], [7.487, 4.775, 5.176], [0.604, 3.731, 7.733], [3.409, 4.463, 6.168], [5.507, 8.925, 7.011], [6.265, 3.812, 5.734], [6.174, 3.981, 11.22], [4.896, 6.205, 14.207], [0.049, 7.833, 8.03], [0.15, 0.412, 13.501], [2.859, 7.511, 6.629], [1.128, 7.367, 10.441], [9.984, 9.557, 6.03], [10.138, 0.36, 10.791], [9.77, 0.587, 6.522], [8.765, 3.575, 21.81], [1.772, 8.826, 21.817], [7.015, 10.239, 22.296], [3.515, 1.18, 23.824], [10.459, 4.625, 20.21], [3.579, 0.485, 18.278], [1.655, 3.456, 19.754], [5.267, 2.326, 23.398], [8.015, 7.709, 15.452], [8.451, 7.283, 12.318], [3.52, 8.871, 23.776], [0.014, 0.808, 18.355], [8.301, 7.309, 17.985], [1.768, 6.104, 22.008], [7.018, 6.43, 23.82], [10.45, 7.516, 19.71], [7.017, 4.989, 22.294], [1.768, 3.576, 21.813], [8.984, 2.188, 17.865], [5.27, 3.573, 21.812], [3.516, 10.238, 22.299], [3.537, 10.238, 16.279], [8.767, 8.824, 21.814], [8.586, 3.454, 16.142], [0.018, 6.43, 23.822], [5.266, 0.852, 22.01], [7.017, 1.181, 23.82], [9.392, 1.984, 15.06], [9.276, 6.43, 16.436], [5.288, 9.959, 18.23], [8.766, 2.327, 23.395], [3.518, 3.621, 23.77], [0.205, 4.358, 16.239], [1.769, 7.575, 23.4], [1.767, 0.853, 22.009], [0.016, 1.181, 23.822], [3.519, 6.428, 23.82], [6.945, 2.376, 19.655], [7.029, 4.773, 20.181], [3.546, 4.736, 20.067], [0.017, 10.24, 22.298], [3.517, 4.989, 22.294], [8.782, 8.587, 19.631], [8.447, 4.76, 17.901], [5.092, 3.26, 19.656], [3.491, 5.824, 17.846], [2.48, 7.538, 18.331], [3.038, 6.536, 15.949], [8.941, 9.981, 17.99], [5.268, 7.576, 23.396], [1.767, 2.326, 23.398], [0.016, 8.872, 23.773], [5.45, 8.713, 19.751], [3.541, 9.712, 20.09], [5.275, 4.572, 17.949], [8.767, 0.85, 22.008], [1.544, 8.624, 19.754], [5.265, 8.824, 21.811], [8.803, 3.466, 19.624], [7.08, 9.984, 20.103], [5.268, 6.101, 22.005], [3.356, 2.092, 19.752], [7.015, 8.872, 23.77], [4.478, 2.299, 14.977], [7.017, 3.623, 23.772], [7.064, 7.45, 20.102], [0.014, 3.623, 23.769], [0.017, 4.991, 22.295], [8.768, 7.576, 23.399], [8.768, 6.103, 22.008], [10.462, 10.044, 20.119], [6.86, 6.022, 18.668], [6.713, 3.023, 16.234], [5.189, 0.206, 14.871], [1.489, 2.332, 17.736], [0.045, 7.883, 16.108], [5.085, 7.075, 18.506], [0.404, 0.208, 16.094], [0.015, 2.161, 19.864], [8.352, 5.192, 15.114], [3.068, 2.83, 14.03], [2.042, 8.601, 16.347], [1.245, 5.864, 11.844], [5.174, 3.213, 12.194], [6.982, 0.1, 15.932], [7.503, 3.097, 11.011], [1.685, 10.046, 18.246], [8.89, 9.625, 15.682], [7.019, 0.87, 18.044], [1.737, 4.786, 18.189], [6.897, 6.834, 13.858], [4.96, 3.187, 16.476]]}, "structure_after_r2SCAN": {"cell_angstrom": [10.5, 10.5, 29.0], "elements": "O O O O O O Si O Si Si Si O O O O O Si Si Si O O O O O O Si Si Si O O O Si O O O O Si O O O O Si O O O O Si Si O O Si Si O O Si O O O O O Si Si Si Si O O O Si O O O Si O O Hf O O Hf Hf Hf O O O Hf O O O O Hf O O O Hf O O Hf O O O O Hf O Hf O O Hf O O O O O O Hf Hf Hf O Hf Hf O O O Hf Hf O Hf O O O Hf O Hf O O O O O O O O Hf Hf O O Hf O Sm O O O O O O Al Sm Sm O O O O Sm Sm O Sm Al", "tags": "01000110010010111010110110011101111010000110111101110000110000011010101022221112112112212212212122211122122221112211111112221112121121212122221111111111111111111111", "positions_angstrom": [[2.609, 7.785, 8.213], [6.573, 5.336, 11.59], [5.663, 5.964, 8.43], [4.306, 8.141, 6.265], [8.296, 1.01, 6.101], [9.108, 4.872, 11.317], [9.466, 0.674, 12.124], [8.242, 5.737, 7.425], [5.286, 4.387, 8.364], [8.91, 3.268, 10.979], [10.488, 8.053, 6.379], [6.395, 3.799, 7.354], [2.886, 1.708, 12.361], [2.153, 3.563, 5.645], [5.23, 3.849, 9.829], [1.386, 9.757, 9.242], [-0.103, 1.11, 14.751], [8.825, 5.439, 5.938], [1.279, 8.149, 9.057], [3.838, 4.085, 7.702], [4.562, 1.244, 10.097], [2.636, 3.687, 16.366], [0.274, 1.742, 5.934], [1.115, 2.168, 14.762], [4.292, 1.675, 17.595], [6.728, 1.001, 6.432], [0.624, 3.317, 6.179], [1.005, 3.416, 16.621], [7.815, 6.754, 9.724], [9.524, 3.056, 9.54], [6.477, 1.127, 8.059], [5.608, 0.312, 9.212], [7.99, 0.068, 12.496], [6.507, 10.064, 10.376], [6.114, 8.8, 12.947], [6.797, 8.0, 7.449], [0.646, 3.312, 9.29], [1.538, 8.068, 5.861], [9.853, 0.628, 8.129], [2.889, 5.972, 6.189], [6.051, 10.086, 6.008], [2.858, 5.866, 14.268], [1.264, 1.815, 9.496], [4.785, 4.361, 5.285], [5.32, 0.609, 12.45], [1.221, 4.336, 10.358], [4.328, 1.683, 11.67], [0.366, 0.475, 9.381], [9.567, 6.902, 5.641], [9.553, 2.313, 12.108], [6.513, 10.032, 12.007], [8.019, 6.123, 11.184], [9.976, 4.324, 5.609], [4.895, 9.647, 8.329], [7.15, 6.618, 8.242], [6.222, 2.207, 5.448], [1.888, 7.033, 13.672], [2.238, 4.469, 13.598], [7.487, 4.775, 5.176], [0.604, 3.731, 7.733], [3.409, 4.463, 6.168], [5.507, 8.925, 7.011], [6.265, 3.812, 5.734], [6.037, 3.844, 11.188], [4.41, 5.941, 13.935], [0.049, 7.833, 8.03], [-0.095, 0.19, 13.364], [2.859, 7.511, 6.629], [1.103, 7.406, 10.447], [9.984, 9.557, 6.03], [9.94, 0.165, 10.691], [9.77, 0.587, 6.522], [8.124, 3.224, 21.572], [1.131, 8.475, 21.579], [6.374, 9.889, 22.057], [2.874, 0.829, 23.586], [9.818, 4.28, 19.978], [2.937, 0.172, 18.04], [1.0, 3.079, 19.519], [4.626, 1.976, 23.16], [7.378, 7.443, 15.436], [8.412, 7.081, 12.359], [2.879, 8.52, 23.537], [-0.598, 0.438, 18.093], [7.733, 6.955, 17.848], [1.127, 5.753, 21.769], [6.377, 6.08, 23.581], [9.836, 7.187, 19.5], [6.376, 4.638, 22.056], [1.126, 3.225, 21.574], [8.416, 1.877, 17.611], [4.629, 3.222, 21.573], [2.875, 9.888, 22.06], [2.865, 10.05, 16.034], [8.126, 8.473, 21.575], [8.023, 3.151, 15.93], [-0.623, 6.079, 23.583], [4.624, 0.501, 21.771], [6.376, 0.83, 23.582], [8.901, 1.731, 14.793], [8.694, 6.151, 16.278], [4.608, 9.576, 17.945], [8.125, 1.976, 23.157], [2.877, 3.271, 23.531], [-0.368, 4.056, 16.002], [1.128, 7.224, 23.161], [1.126, 0.503, 21.771], [-0.625, 0.831, 23.584], [2.878, 6.078, 23.582], [6.335, 2.055, 19.445], [6.402, 4.436, 19.959], [2.944, 4.421, 19.817], [-0.624, 9.89, 22.06], [2.876, 4.638, 22.055], [8.173, 8.261, 19.405], [7.851, 4.428, 17.684], [4.496, 2.909, 19.439], [2.884, 5.443, 17.807], [1.863, 7.17, 18.147], [2.726, 6.184, 15.889], [8.367, 9.623, 17.714], [4.627, 7.225, 23.157], [1.126, 1.976, 23.159], [-0.625, 8.521, 23.535], [4.81, 8.386, 19.516], [2.916, 9.396, 19.873], [4.717, 4.235, 17.743], [8.126, 0.5, 21.769], [0.925, 8.296, 19.516], [4.624, 8.473, 21.572], [8.194, 3.13, 19.383], [6.437, 9.65, 19.85], [4.627, 5.75, 21.767], [2.738, 1.772, 19.536], [6.374, 8.522, 23.532], [3.939, 2.179, 14.768], [6.376, 3.273, 23.533], [6.441, 7.133, 19.902], [-0.627, 3.272, 23.53], [-0.624, 4.64, 22.056], [8.127, 7.225, 23.16], [8.127, 5.752, 21.769], [9.83, 9.71, 19.883], [6.26, 5.709, 18.482], [6.159, 2.697, 16.05], [4.563, 0.014, 14.638], [0.888, 2.003, 17.51], [-0.547, 7.554, 15.78], [4.468, 6.717, 18.368], [-0.156, -0.014, 15.925], [-0.608, 1.807, 19.628], [7.787, 4.925, 14.924], [2.554, 2.718, 13.826], [1.533, 8.196, 15.995], [0.828, 5.88, 11.894], [5.001, 3.119, 12.153], [6.426, -0.169, 15.62], [7.339, 2.925, 10.986], [1.081, 9.705, 18.019], [8.348, 9.383, 15.172], [6.428, 0.505, 17.794], [1.066, 4.444, 17.995], [6.462, 6.568, 13.703], [4.408, 2.941, 16.323]]}, "notes_on_the_results": {"known_limit": "Where our DFT code holds a lanthanide's 4f shell in the core, it uses pslibrary's PAW files with an added f projector. That projector was set by agreement with VASP, so a repeat in VASP isn't wholly independent. "}, "run_times": ["melt and quench of 2 cells with the learned potential PET-MAD, 64 runs (164 atoms): 2,030 to 4,439 s each on 4 vCPUs (AMD EPYC, Intel Xeon).", "r²SCAN relaxation in our DFT code, 128 runs (164 atoms): 111 to 1,265 s each on 16 vCPUs (AMD EPYC, Intel Xeon).", "HSE06 single point in our DFT code, 4 runs (164 atoms): 467 to 897 s each on 16 vCPUs (AMD EPYC, Intel Xeon)."]}